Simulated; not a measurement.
{"formula": "NaFeF3", "space_group": "Cmcm", "property": "lattice thermal conductivity", "of": {"temperature_K": 600}, "method": {"name": "the phonons' Boltzmann equation with three-phonon, four-phonon and isotope scattering but none by spins, and wave-like tunnelling between branches, on forces from r²SCAN+U", "program": "The DFT code, phono3py 4.13 and FourPhonon 1.3, with our own scripts for the force constants", "known_error": "In our tests near 300 K, some in PBEsol, crystals that were too anharmonic for this method or had imaginary modes came out at 0.3 to 4 times the measured value."}, "notes": ["The forces are those of the antiferromagnetic state that was calculated, at 0 K. Heat that the spins carry is left out, and so is their scattering of phonons. That scattering would lower the lattice's part, above all where the spins are disordered. In our test at 300 K, MnF₂, MnO and MnTe, and NiO and Fe₂O₃ with a U, came out at 0.7 to 1.4 times their measured conductivities, but Cr₂O₃ at 3.4 times.", "An element's sites are numbered in the order in which the structure lists them.", "Wavevectors q are in the reciprocal axes of the conventional cell. After ≡ comes the shortest equivalent one.", "The remaining notes are on the crystal's structure and ground state.", "The measured crystal that matches it was made under high pressure, and may be only metastable at normal pressure.", "In our tests on five chlorides and bromides, the gap in r²SCAN with a U was up to 1.5 eV too narrow. We have tested no fluoride, whose gap may be several eV too narrow.", "r²SCAN+U can choose the wrong magnetic order, or give one to a crystal that really has none."], "caution": "Some of these results are doubtful; see the notes after them.", "structure": {"cell": {"a": 3.123, "b": 10.176, "c": 7.372}, "sites": [["Na", "4c", 0, 0.25, 0.25], ["Fe", "4a", 0, 0, 0], ["F", "4c", 0, 0.9159, 0.25], ["F", "8f", 0, 0.3684, 0.5588]], "relaxed_in": "r²SCAN+U (U = 2.5 eV on Fe)", "starting_structure": "a measured one from the Crystallography Open Database"}, "values": {"conductivity_W_per_m_K": null}, "ground_state": {"method": "r²SCAN+U", "program": "dft", "energy_above_hull_meV_per_atom": 5, "magnetic_order": "antiferromagnetic"}, "notes_on_the_results": {"notes": ["The conductivity isn't settled, since in displacements as large as thermal motion's at 600 K the cubic forces are 34.6% of the harmonic ones, and we trust force constants of the lattice at rest only up to 30%. The fitted force constants give no imaginary phonon.", "Its phonons' widths are on average 15.5% of their frequencies, counting none as over 100%, where we trust this perturbation theory only up to 8%. Without four-phonon scattering, whose calculated rates are unsure once they are so high, the mean width would be 9.6%. The solution itself came to 1.50 W/(m K), as a mean over directions. That and the figures below may be far off, and count as no values. In our tests, crystals that were too anharmonic mostly came out at 0.4 to 0.9 times their measured conductivities, but CuI at 4 times. The force constants were fitted to the forces in 128 randomly displaced supercells, with Born charges found by perturbation theory with PBEsol+U, on the crystal as relaxed in that, with a U of 3.5 eV on Fe.", "By direction, the solution came to 1.62 W/(m K) along a, 1.16 along b and 1.73 along c.", "The heat capacity is 3.42 MJ/(m³ K). In displacements as large as classical thermal motion's, the cubic forces are 35% of the harmonic ones. The strongest bonds set that figure, which says little of a loosely held atom. Over all the modes, most of which carry little heat, the phonons' widths are on average 15.5% of their frequencies, and would be 9.6% without four-phonon scattering. Four-phonon collisions make 29% of the scattering of those that carry the heat.", "Half of the heat is carried by phonons below 81 cm⁻¹, and nine tenths below 334, in a spectrum that reaches 515. Half is carried by free paths of over 1.3 nm, in modes that hold 2.6% of the heat capacity. Half is carried by phonons that are faster than 2.5 km/s, and half by those that live longer than 0.51 ps. These medians follow whichever modes still carry the heat, so more scattering can raise them.", "By frequency, in steps of 50 cm⁻¹ from zero, the shares of the heat are 29, 28, 11, 8, 6, 6, 4 and 5%, with 4% above 400. By branch, counted from the lowest at each wavevector, the first 6 carry 15, 22, 17, 6, 4 and 2%, and the other 24 together 34%.", "These are the 8 modes with the largest shares of the heat on this mesh of 1,050 wavevectors, each with its number of equivalent wavevectors, its frequency, speed and lifetime, and their joint share: branch 3 at q = (0, 1/5, 0), ×2, 32 cm⁻¹, 4.9 km/s, 6.6 ps, 2.4%; branch 3 at q = (0, 0, 1/7), ×2, 38 cm⁻¹, 5.8 km/s, 4.3 ps, 2.2%; branch 2 at q = (1/15, 1/5, 0), ×4, 26 cm⁻¹, 2.8 km/s, 9.9 ps, 2.1%; branch 3 at q = (1/15, 0, 0), ×2, 40 cm⁻¹, 5.5 km/s, 3.7 ps, 1.9%; branch 2 at q = (0, 1/5, 1/7), ×4, 26 cm⁻¹, 2.8 km/s, 9.0 ps, 1.9%; branch 2 at q = (1/15, 0, 1/7), ×4, 33 cm⁻¹, 3.5 km/s, 4.8 ps, 1.6%; branch 2 at q = (1/15, 1/5, 1/7), ×8, 37 cm⁻¹, 3.4 km/s, 2.5 ps, 1.4%; branch 3 at q = (1/15, 0, 1/7), ×4, 47 cm⁻¹, 4.9 km/s, 2.0 ps, 1.3%. The modes nearest Γ also stand for the longer waves that the mesh misses, so their shares, and those of the lowest frequencies, depend on the mesh. The four-phonon rates are sampled at random, so the lifetime and share of a mode that is scattered mostly that way can be far off.", "It would be 25% higher without four-phonon scattering, the same with one isotope of each element, and the same by relaxation times, which treat every collision as resisting the flow. Tunnelling between modes gives 48% of it, or 0.72 W/(m K), which is left out of the shares of the heat above. Our own correction for the longest sound waves, which phono3py's mesh samples poorly, gives 5% of the conductivity. In grains of 100 nm, whose walls scatter every phonon, it is 1.46 W/(m K), or 97% as much. That includes 0.72 W/(m K) of tunnelling, which was calculated again with the walls' scattering added to the modes' widths. Of the heat in those grains, tunnelling aside, half is carried below 86 cm⁻¹ and nine tenths below 338, and the lowest three branches carry 52%. With tunnelling, the conductivity within such a grain is 1.58 W/(m K) along a, 1.12 along b and 1.69 along c. Tunnelling isn't calculated again for the mean values without four-phonon scattering and with one isotope of each element, but is held at 0.72 W/(m K).", "By the fitted force constants, the lowest optical mode at Γ is 76 cm⁻¹, moving the atoms mostly along a, with 67% of its kinetic energy on Fe and 33% on F (33% on F2); and the lowest mode of the waves that double the cell, at the zone-boundary point q = (1, 0, 0) ≡ (0, 1, 0), is 48 cm⁻¹, moving the atoms mostly along c, with 46% of its kinetic energy on F (35% on F2 and 11% on F1) and 44% on Fe. A mode can be low because its atoms are heavy, so these shares needn't show which atom is held most loosely.", "At 600 K its phonons are strongly damped. Heat then also shifts their frequencies, which is left out, and can change the value by a third or more.", "A separate calculation of its harmonic spectrum, by frozen waves, found no imaginary mode at its own wavevectors."]}, "run_times": {"this_property": ["Drawing of randomly displaced supercells: 2 s on 4 vCPUs (AMD EPYC).", "r²SCAN+U single point, 96 runs (spin-polarised): from 19 s (40 atoms, 2×2×2 k-mesh) to 74 s (50 atoms, 8 k-points) on 16 vCPUs (AMD EPYC), summing to 48 min.", "r²SCAN+U single point, 36 runs (spin-polarised): from 32 s to 96 s (both of those: 30 atoms, 12 k-points) on 4 vCPUs (AMD EPYC), summing to 38 min.", "PBEsol+U single point, 5 runs (10 atoms, spin-polarised): from 7 s (48 k-points, light settings) to 30 s (400 k-points) on 4 vCPUs (AMD EPYC), summing to 69 s.", "PBEsol+U search for the lowest filling of the orbitals, 2 runs (10 atoms, 24 k-points, spin-polarised, light settings): 7 to 17 s each on 4 vCPUs (AMD EPYC).", "PBEsol+U relaxation (10 atoms, 96 k-points, spin-polarised, 6 steps): 18 s on 4 vCPUs (AMD EPYC).", "PBEsol+U single point with band energies, 2 runs (10 atoms, 400 k-points, spin-polarised): 10 s (bands at 37 k-points) and 12 s (bands at 139 k-points) on 16 vCPUs (AMD EPYC).", "PBEsol+U DFPT permittivity and Born charges with their ground state (10 atoms, 96 k-points, further k-points of its own for the field's response, spin-polarised): 39 s on 16 vCPUs (AMD EPYC).", "phono3py and FourPhonon, phonon Boltzmann transport with three-phonon scattering and randomly sampled four-phonon processes, after a fit of force constants to given forces (10 atoms, 1,050 three-phonon q-points): 5.5 min on 16 vCPUs (AMD EPYC).", "Together these used 17 vCPU-hours."]}}